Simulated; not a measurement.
{"formula": "BaAg2SnS4", "space_group": "I222", "property": "the gap in a hybrid whose share of exact exchange follows the crystal's screening", "method": {"name": "a dielectric-dependent hybrid, starting from the crystal as relaxed in r²SCAN", "program": "dft", "run_in": "DD-r²SCANH with spin–orbit coupling", "in_general": "DD-r²SCANH is r²SCAN with a share 1/ε∞ of exact exchange at every range. Elements beyond Ni bring spin–orbit coupling, except beside some lanthanides. Zero-point motion, narrowing wide gaps by up to 1 eV, is omitted. Allowing for both, over 39 solids (Riemelmoser et al., 2026, Nat. Commun. 17, 8323) its mean error was 0.1 eV for gaps under 4.5 eV and 0.4 above. HSE06 rivals it only below 2 eV. The DFT code gives the permittivity and the levels, and our own scripts find the band edges among them.", "caveats": ["This hybrid has no fitted number, but its authors chose r²SCAN as its base by agreement with measured band gaps, and this crystal may have been among those compared."]}, "notes": ["The DFT code calculated the crystal as relaxed in r²SCAN, with no atom moved, in the dielectric-dependent hybrid DD-r²SCANH, which here is r²SCAN with 16.8% exact exchange at every range."], "values": {"band_gap_by_DD-r²SCANH_in_eV": 1.8, "excess_of_the_least_direct_gap_over_the_band_gap_by_DD-r²SCANH_in_eV": 0.52, "electronic_permittivity_by_r²SCAN": 5.96}, "structure": {"cell": {"a": 6.862, "b": 7.232, "c": 8.188}, "sites": [["Ag", "4i", 0, 0, 0.3134], ["Ba", "2b", 0.5, 0, 0], ["Sn", "2d", 0, 0.5, 0], ["S", "8k", 0.2031, 0.3088, 0.1701]], "relaxed_in": "r²SCAN", "starting_structure": "a measured one from the Crystallography Open Database"}, "notes_on_the_results": {"notes": ["That share is the inverse of the electronic permittivity, which by perturbation theory in r²SCAN is 5.96, the mean of the principal values 5.38, 6.05 and 6.45.", "Band gap in DD-r²SCANH, with spin–orbit coupling: 1.80 eV, indirect, from the zone-boundary point k = (0, 0, 1) to Γ. The least direct gap is 2.32 eV, at the zone-boundary point k = (0, 0, 1). Without the coupling the band gap is the same. The change that the coupling makes was found on a coarser k-mesh. Here k is in the reciprocal axes of the conventional cell."]}, "run_times": {"this_calculation": ["r²SCAN DFPT permittivity and Born charges with their ground state (8 atoms, 5×5×5 k-mesh, 5×5×5 k-mesh for the density and further k-points of its own for the field's response): 17 s on 16 vCPUs (AMD EPYC).", "r²SCAN-based global hybrid single point, 2 runs (8 atoms): 31 s (4×4×4 k-mesh) and 7.8 min (96 k-points) on 16 vCPUs (AMD EPYC).", "r²SCAN+SOC single point with band energies (8 atoms, 4×4×4 k-mesh, with a search for the band edges over many further k-points): 8 s on 16 vCPUs (AMD EPYC).", "r²SCAN-based global hybrid+SOC single point (8 atoms, 4×4×4 k-mesh): 5.1 min on 16 vCPUs (AMD EPYC).", "Together these used 3.7 vCPU-hours."]}}